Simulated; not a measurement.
{"formula": "Fr2TlYbF6", "space_group": "Fm-3m", "property": "relaxed structure and formation energy", "method": {"name": "r²SCAN", "program": "dft", "known_error": "On oxides and halides in our tests, it missed measured formation enthalpies by 0.07 eV per atom and volumes by 1% on average."}, "notes": ["A learned potential took the relaxation's first steps, and DFT finished it. No distortion of lower symmetry was looked for, except any that an order of spins or orbitals brings, so the crystal may be unstable against one.", "The values with spin–orbit coupling rest on a further run, with no atom moved and the spins started along c. All the others leave it out.", "The hull is built from a list of measured and predicted phases of these elements, in the same method. Most of those were relaxed by a learned potential and then loosely by DFT, which in a few left the potential's cell as it was.", "Our list of phases has no other structure of this formula, so none was compared.", "Nearly all the compounds of Fr from which the hull is built are copies of like elements' compounds, so a missing competing phase is likelier than usual.", "r²SCAN binds trivalent Yb too weakly, by about 0.6 eV for each Yb atom beyond its usual error, and divalent YbCl₂ by 0.4, in our tests against measurement. It also puts Yb's filled 4f levels too high, which narrows the gap of a compound of divalent Yb or closes it.", "Francium has no stable isotope, so this crystal is radioactive.", "Beside the open 4f shell of trivalent Ce, Eu or Yb, the gap in r²SCAN usually opens at the 4f levels, and was 4 to 8 times too narrow in our tests on five oxides.", "With spin–orbit coupling a gap in r²SCAN is usually too narrow, so it needn't be nearer the real one than the gap without.", "r²SCAN can choose the wrong magnetic order, or give one to a crystal that really has none."], "caution": "Some of these results are doubtful; see the notes after them.", "values": {"formation_energy_eV_per_atom": -3.205, "energy_above_hull_meV_per_atom": 0, "band_gap_eV": 1.02, "gap_is_direct": false, "least_direct_gap_eV": 1.05, "density_g_per_cm3": 6.96, "volume_Å3_per_atom": 22.38, "magnetic_order": "ferromagnetic", "kind_of_order_is_decided_in_this_method": false, "net_moment_μB_per_formula_unit": 1.0, "formation_energy_with_spin_orbit_eV_per_atom": -3.197, "band_gap_with_spin_orbit_eV": 0.82, "dimensions_of_bonding": 3, "is_polar": false, "nearest_neighbours_Å": {"Yb–F": 2.14, "Tl–F": 2.68, "Fr–F": 3.42}, "neighbours": {"Fr": "12 F at 3.42 Å [FrF₁₂ cuboctahedron]", "Tl": "6 F at 2.68 Å [TlF₆ octahedron]", "Yb": "6 F at 2.14 Å [YbF₆ octahedron]", "F": "1 Yb at 2.14 Å, 1 Tl at 2.68 Å and 4 Fr at 3.42 Å"}, "lowest_mixture_of_other_formulas": [{"formula": "Fr3YbF6", "space_group": "Fm-3m", "share_of_atoms": 0.6, "formation_energy_eV_per_atom": -3.365, "structure_is_by_analogy": true}, {"formula": "TlF", "space_group": "Pbcm", "share_of_atoms": 0.2, "formation_energy_eV_per_atom": -1.882, "structure_is_from": "the Materials Project"}, {"formula": "FrYb2F7", "space_group": "Cmmm", "share_of_atoms": 0.2, "formation_energy_eV_per_atom": -3.902, "structure_is_by_analogy": true}], "energy_above_that_mixture_meV_per_atom": -29}, "structure": {"cell": {"a": 9.637}, "sites": [["Fr", "8c", 0.25, 0.25, 0.25], ["Tl", "4a", 0, 0, 0], ["Yb", "4b", 0.5, 0.5, 0.5], ["F", "24e", 0.2781, 0, 0]], "relaxed_in": "r²SCAN", "before_relaxation": {"source": "a guess, made by putting other elements into another crystal's structure, with its cell estimated from like compounds, by learned potentials and a fit to DFT's volumes", "space_group": "Fm-3m", "cell": {"a": 9.688}, "sites": [["Fr", "8c", 0.25, 0.25, 0.25], ["Tl", "4a", 0, 0, 0], ["Yb", "4b", 0.5, 0.5, 0.5], ["F", "24e", 0.2761, 0, 0]]}}, "notes_on_the_results": {"notes": ["Another state ties with parallel spins, which are shown by convention.", "The lowest orders that were compared lie within 1 meV per magnetic atom of each other, so in this method the crystal would order only below about 10 K, if at all, unless other pairs of spins couple more strongly.", "Through its 6 F, Tl shares corners with 6 Yb. Through its 6 F, Yb shares corners with 6 Tl. That count leaves out Fr.", "The formation energy is relative to bcc Fr (a calculated form, as the solid has never been made), hcp Tl, fcc Yb and F₂ molecules.", "The relaxed crystal is itself among the listed phases, one built by analogy with a form of Cs₂TlYF₆.", "The magnetic order is undecided, since the lowest states are too close to rank with confidence.", "A distortion to a lower symmetry shifts atoms by up to 0.02 Å, which is averaged out in the structure that is given.", "The band gap is indirect, from L to X. Both edges of the gap belong to the minority spin. The least direct gap within one spin lies at L."]}, "run_times": {"relaxation_and_ground_state": ["The learned potential PET-MAD, first guess at the structure, which DFT may not use (10 atoms): 10 s on 4 vCPUs (Intel Xeon).", "r²SCAN single point, 15 runs: from 28 s (10 atoms, 128 k-points, spin-polarised, light settings) to 2.0 min (20 atoms, 64 k-points, spin-polarised, light settings) on 4 vCPUs, summing to 17 min.", "r²SCAN single point, 5 runs (20 atoms, spin-polarised): from 16 s (64 k-points, light settings) to 83 s (98 k-points) on 16 vCPUs, summing to 3.3 min.", "r²SCAN relaxation, 3 runs (spin-polarised): from 33 s (10 atoms, 6×6×6 k-mesh, 5 steps) to 63 s (10 atoms, 108 k-points, 10 steps) on 16 vCPUs, summing to 2.5 min.", "r²SCAN single point with band energies (10 atoms, 6×6×6 k-mesh, bands at 33 k-points, spin-polarised): 59 s on 16 vCPUs (AMD EPYC).", "r²SCAN single point with band energies, 2 runs (10 atoms, spin-polarised): 58 s (6×6×6 k-mesh, bands at 10 k-points) and 91 s (3×3×3 k-mesh, bands at 14 k-points) on 4 vCPUs.", "r²SCAN+SOC single point with band energies, 2 runs (10 atoms, 3×3×3 k-mesh): 3.1 min (with a search for the band edges over many further k-points) and 5.4 min (bands at 14 k-points) on 16 vCPUs.", "Together these used 5.4 vCPU-hours."]}}